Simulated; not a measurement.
{"defect": "C in place of N", "place": "in the electrode's outer plane at interface 1", "stack": "amorphous HfO₂ and amorphous SiO₂ between TiN(001) electrodes with 1.7 more O per nm²", "series": ["The electrode's outermost N site at interface 1, in a stack of amorphous HfO₂ and amorphous SiO₂ between TiN(001) electrodes with 1.7 more O per nm², by what takes it", "C in place of N, in a stack of amorphous HfO₂ and amorphous SiO₂ between TiN(001) electrodes with 1.7 more O per nm², by its depth"], "model": "The clean cell has 311 atoms and an area of 116 Å², with sides of 10.8 and 10.8 Å. It repeats the electrode and the oxide with no vacuum, so it's a shorted capacitor with two interfaces, whose outer planes of metal are 23.0 Å apart. The amorphous HfO₂ lies at interface 1 and reaches 12.2 Å from it, and the amorphous SiO₂ at interface 2. The electrode is 5 atomic planes of rock-salt TiN(001). It has r²SCAN's lattice. The oxide has 2 O atoms beyond its formula for each interface. So thin a glass lies partly in layers along the electrodes. The clean stack has fields of its own, which a charged defect feels: its bands fall towards the boundary between the oxides from both sides, by about 1.2 eV through the SiO₂. The learned potential PET-MAD melted the oxide and cooled it over 19 ps to its bulk's density, with springs that kept the electrode whole, the silica fully bonded and the layers from mixing. r²SCAN took the lowest of 3 such stacks, tried 56 local disturbances on it (none of the last round lowered it by over 0.06 eV), and relaxed its atoms and period. It is one model, and a real interface has many structures. A barrier comes from a straight line through the oxide's inner potentials, extended towards the metal, though in a glass they can bend. ", "method": "Plane-wave PAW DFT, with waves that fade out about a cutoff of 510 eV and end at 561, a shifted 2×2×1 k-mesh and 0.2 eV of Gaussian smearing, extrapolated to none. The meta-GGA r²SCAN relaxed all the atoms. The screened hybrid HSE06, the meta-GGA LAK and the GGA PBEsol are single points on its structures. Each functional's last run had a search for lower electronic states, and a free spin unless a note says otherwise. A hybrid gives the oxide the widest gap of these, and is the least suited to the metal. The learned potential PET-MAD relaxed 11 starts at this site. r²SCAN relaxed 1 of the resulting forms. Before r²SCAN's lowest form was chosen, another learned potential relaxed 64 distortions of the best so far, which gave no new form to try. The lattice is the clean stack's. Every formation energy includes r²SCAN's step to a 4×4×1 mesh, which is −0.04 eV. The oxide's band edges are its bulk's in the same functional, lined up by the potential at its inner atoms. A glass's lie in the tails of its bands. The cell is neutral, so any charge on the defect comes from the electrodes, whose Fermi level sets it. Every value is for this cell's 8.6 × 10¹³ defects per cm², with no correction to a lone defect. Inside the oxide that density favours smaller charges, lowers a positive defect's levels and raises a negative one's. No value has vibrations or temperature.", "known_errors": "Against 10 measured barriers for electrons, in stacks with stoichiometric interfaces, HSE06 was 1.34 eV off on average (42% of their size), mostly too low. That failed our check, as it did no better between like cases than predicting no change. Against 8 measured barriers for electrons, in stacks with oxidised interfaces, HSE06 was 0.80 eV off on average (25% of their size), mostly too low. That failed our check, as it did no better between like cases than predicting no change. A defect's shift of the barrier had the measured sign in 9 of 9 cases in HSE06, as a median over sites, though 7 of those medians were under 0.1 eV. No formation energy or size of a shift was checked. Where this model's barriers differ from a real gate's, a defect inside the oxide can take another charge there, and its energy differs by about its charge times that. In r²SCAN, doubling the cell's area (at one k-point) lowered the formation energies of charged defects inside the oxide by 0.07 to 0.21 eV in HfO₂ (four cases, averaging 3.5% of their mean size) and by 0.4 to 0.5 eV in SiO₂ (three, 23%). It moved two in amorphous Al₂O₃ by −0.1 and +0.7 eV, the second of which had rebuilt the small cell's glass, and two at an interface by up to 0.06 eV. A harder search, from other random starts, agreed within 0.02 eV in 22 of 23 sampled cases, and lowered one O vacancy in a glass by 1.4 eV (23%). Both used only PET-MAD. Further starts from another learned potential lowered 5 of 50 cases by over 0.1 eV, by a median of 0.4 eV (19%) and up to 4.8, and the method says whether this case had those. No search annealed, so a lower form can still be missed, above all in a glass.", "conventions": "A formation energy exchanges atoms with graphite and N₂ molecules. A solid element has its r²SCAN structure and no spin. Edges and peaks count from the Fermi level, and the near atoms' places from the defect, with z rising through the oxide from interface 1 to 2. The barrier runs from the Fermi level to the oxide's conduction edge. The bands' shift fades towards a far electrode because the two are shorted. The barrier's shift follows that of the bands back to the nearer interface, and a positive one raises the electrode's effective work function.", "the_site_in_the_clean_stack_in_r²SCAN": [{"atom": "N120", "bonds_angstrom": ["Ti 2.06", "Ti 2.08", "Ti 2.09", "Ti 2.10", "Ti 2.12"], "bader_charge": -1.68}], "formation_energy_eV": {"HSE06": 2.0, "LAK": 2.2, "r²SCAN": 2.23, "PBEsol": 2.35}, "shift_of_that_barrier_eV": {"HSE06": -0.01, "LAK": -0.01, "r²SCAN": -0.01, "PBEsol": -0.01}, "agreement_of_the_functionals": {"formation_energy": "the same sign in all, with a spread of 0.35 eV, or 16% of its mean size", "shift_of_the_barrier": "within 0.02 eV of zero in all, with a spread of 0.00 eV"}, "relaxed_structure": {"r²SCAN": {"bonds_angstrom": {"C312": {"Ti123": 2.05, "Ti128": 2.07, "Ti124": 2.09, "Ti110": 2.1, "Ti100": 2.11}}, "largest_move_of_a_host_atom_angstrom": {"within 5 Å": 0.04, "beyond": 0.03}, "near_atoms_angstrom": {"C312": [0.0, 0.0, 0.0], "Ti123": [2.01, 0.38, 0.02], "Ti128": [-2.04, -0.36, 0.11], "Ti124": [-0.46, 2.04, 0.0], "Ti110": [0.44, -2.06, 0.02], "Ti100": [-0.02, 0.0, -2.11], "O309": [-1.78, -0.49, 2.18], "N89": [2.06, 0.43, -2.07], "N80": [0.39, -2.07, -2.07], "N98": [-2.09, -0.41, -2.06], "O165": [-0.38, 2.11, 2.06], "N105": [2.47, -1.64, -0.02], "N90": [-0.44, 2.09, -2.07], "O219": [2.12, 0.52, 2.04], "N112": [1.64, 2.51, 0.1], "N108": [-1.67, -2.49, 0.1], "N121": [-2.52, 1.66, 0.02]}}}, "electrons": {"HSE06": {"oxide_edges_nearest_the_defect_in_the_clean_stack_eV": {"valence": -4.18}, "bader_charges": {"C312": -1.79, "Ti123": 1.97, "Ti128": 1.99, "Ti124": 1.96, "Ti110": 1.98, "Ti100": 1.85}, "their_changes_from_the_clean_stack": {"Ti123": -0.04, "Ti128": -0.03, "Ti124": -0.03, "Ti110": -0.03, "Ti100": -0.02}, "spin_on_the_near_atoms_muB": 0.0, "shift_of_the_oxide's_bands_eV_by_distance_from_that_interface": {"5 Å": 0.01, "8 Å": -0.01, "11 Å": -0.01, "15 Å": -0.02, "18 Å": -0.01}}, "LAK": {"oxide_edges_nearest_the_defect_in_the_clean_stack_eV": {"valence": -3.49}, "bader_charges": {"C312": -1.86, "Ti123": 1.99, "Ti128": 2.0, "Ti124": 1.98, "Ti110": 1.99, "Ti100": 1.89}, "their_changes_from_the_clean_stack": {"Ti123": -0.03, "Ti128": -0.02, "Ti124": -0.02, "Ti110": -0.02, "Ti100": -0.01}, "spin_on_the_near_atoms_muB": 0.0, "shift_of_the_oxide's_bands_eV_by_distance_from_that_interface": {"5 Å": 0.01, "8 Å": -0.01, "11 Å": -0.01, "15 Å": -0.01, "18 Å": -0.01}}, "r²SCAN": {"oxide_edges_nearest_the_defect_in_the_clean_stack_eV": {"valence": -3.34}, "bader_charges": {"C312": -1.75, "Ti123": 1.92, "Ti128": 1.94, "Ti124": 1.91, "Ti110": 1.93, "Ti100": 1.81}, "their_changes_from_the_clean_stack": {"Ti123": -0.03, "Ti128": -0.03, "Ti124": -0.03, "Ti110": -0.03, "Ti100": -0.02}, "spin_on_the_near_atoms_muB": 0.0, "shift_of_the_oxide's_bands_eV_by_distance_from_that_interface": {"5 Å": 0.01, "8 Å": -0.01, "11 Å": -0.01, "15 Å": -0.02, "18 Å": -0.01}}, "PBEsol": {"oxide_edges_nearest_the_defect_in_the_clean_stack_eV": {"valence": -2.91}, "bader_charges": {"C312": -1.62, "Ti123": 1.81, "Ti128": 1.83, "Ti124": 1.8, "Ti110": 1.82, "Ti100": 1.71}, "their_changes_from_the_clean_stack": {"Ti123": -0.04, "Ti128": -0.03, "Ti124": -0.03, "Ti110": -0.03, "Ti100": -0.02}, "spin_on_the_near_atoms_muB": 0.0, "shift_of_the_oxide's_bands_eV_by_distance_from_that_interface": {"5 Å": 0.01, "8 Å": -0.01, "11 Å": -0.01, "15 Å": -0.01, "18 Å": -0.01}}}, "run_times": ["search of the defect's forms with the learned potential PET-MAD (311 atoms): 133 s on 16 vCPUs (AMD EPYC).", "relaxation with r²SCAN, 2 runs (311 atoms): 142 to 745 s each on 16 vCPUs (AMD EPYC, Intel Xeon).", "single point with r²SCAN, 4 runs (311 atoms): 472 to 2,092 s each on 32 vCPUs (AMD EPYC, AMD EPYC 9755).", "relaxations with a learned potential, and not DFT (311 atoms): 12 s on one shared H100.", "single point with HSE06, 2 runs (311 atoms): 339 to 442 s each on one H100.", "run in the DFT code that needed a larger machine (311 atoms): 1,540 s on 60 vCPUs (AMD EPYC).", "single point with LAK, 2 runs (311 atoms): 738 to 2,129 s each on 32 vCPUs (AMD EPYC, AMD EPYC 9755).", "single point with PBEsol, 2 runs (311 atoms): 500 to 2,298 s each on 32 vCPUs (AMD EPYC, AMD EPYC 9755)."]}